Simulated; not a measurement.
{"formula": "NbFeSb", "space_group": "F-43m", "property": "the thermal expansion, the Grüneisen parameter, and the volume and bulk modulus when warm", "method": {"name": "quasi-harmonic phonons, starting from the crystal as relaxed in r²SCAN", "program": "The DFT code; the learned potential PET-OMAD; the learned potential PET-MAD; the learned potential PET-OMat", "settings": {"functional": "r2SCAN", "axes": false}, "run_in": "r²SCAN", "by_quantity": ["bulk modulus: r²SCAN, Reuss's bound at 300 K", "Grüneisen parameter, linear thermal expansion: r²SCAN, quasi-harmonic to first order, at 300 K", "heat capacity: r²SCAN, quasi-harmonic to first order, at constant pressure, with the electrons' part, if any, at 300 K", "mean linear thermal expansion: r²SCAN, quasi-harmonic to first order"], "in_general": "Phonons at a few wavevectors are calculated with the crystal pulled and pushed, after relaxing it in the chosen functional. Grüneisen's relation gives the expansion, at the volume of 0 K. Further anharmonicity and magnetic disorder are left out. For 50 simple crystals at 300 K, PBEsol and r²SCAN were typically 5–10% off measurement, and one time in ten a quarter off (Adachi, 2009; Corruccini and Gniewek, 1961; others). The DFT code gives the forces and stresses. Our own scripts take the compliance and the phonons by finite differences, and sum over the modes. Learned potentials, on structures that they relaxed, usually guide the choice of wavevectors and swelling.", "caveats": ["Learned potentials only chose its wavevectors and screened its stability.", "This first-order formula was chosen here over the full quasi-harmonic one because it matched measured expansions better, and this crystal may have been among those compared."]}, "caution": "Some of these results are doubtful; see the notes after them.", "values": {"mean_linear_thermal_expansion_at_300_K_by_r²SCAN_in_10⁻⁶/K": 6.8, "mean_linear_thermal_expansion_from_300_to_1000_K_by_r²SCAN_in_10⁻⁶/K": 7.2, "mean_Grüneisen_parameter_at_300_K_by_r²SCAN": 1.65, "thermal_pressure_coefficient_at_300_K_by_r²SCAN_in_MPa/K": 3.6, "Reuss_bulk_modulus_at_300_K_by_r²SCAN_in_GPa": "174.1 (and 179.0 at 0 K without vibrations)", "heat_capacity_at_constant_pressure_at_300_K_by_r²SCAN_in_J/(K·mol_of_atoms)": 23.1, "volume_at_300_K_with_vibrations_by_r²SCAN_in_Å³_per_atom": "17.46 (and 17.33 without them)", "mean_linear_thermal_expansion_at_300_K_in_the_full_quasi-harmonic_approximation_by_r²SCAN_in_10⁻⁶/K": 7.0, "share_of_the_positive_part_of_the_expansion_at_300_K_that_modes_with_a_negative_Grüneisen_parameter_cancel_by_r²SCAN_in_%": 0}, "structure": {"cell": {"a": 5.925}, "sites": [["Nb", "4a", 0, 0, 0], ["Fe", "4c", 0.25, 0.25, 0.25], ["Sb", "4b", 0.5, 0.5, 0.5]], "relaxed_in": "r²SCAN", "starting_structure": "a calculated one from the Materials Project"}, "notes_on_the_results": {"notes": ["Thermal expansion, quasi-harmonic to first order, in the DFT code with r²SCAN. The phonons are frozen waves at 2 special wavevectors, in supercells of up to 12 atoms, with the crystal pulled and pushed by up to 0.8%. The wavevectors were chosen by the learned potentials PET-OMAD and PET-MAD, which give 7.3 and 7.3 × 10⁻⁶/K for the mean coefficient, on structures that the potentials relaxed and DFT didn't. In our tests such a set typically missed a denser one's mean coefficient by 1%, and one time in ten by 4%.", "At 300 K the mean linear coefficient is 6.8 × 10⁻⁶/K. The mean coefficient is 3.8 at 100 K, 6.1 at 200 K, 7.0 at 400 K, 7.2 at 500 K, 7.3 at 700 K, 7.3 at 1000 K and 7.4 at 1300 K, and averages 7.2 from 300 to 1000 K. The modes and the stiffness are kept as at 0 K, so a real crystal's coefficient usually rises further when hot.", "At 300 K the coefficient is the mean Grüneisen parameter, 1.65, times the heat capacity, 2.18 J/(K cm³), over three times the bulk modulus, 176.8 GPa by Reuss's bound, all at the volume that zero-point motion gives at 0 K. The first two multiply to the thermal pressure coefficient, by which the pressure rises at fixed volume: 3.60 MPa/K. The full quasi-harmonic approximation, which lets the crystal soften as it swells and here, as a simplification, takes each frequency as a straight line in the strain, gives 7.0 × 10⁻⁶/K, and in insulators tends to overshoot.", "The lowest third of the modes, at 120 cm⁻¹ on average and with 57% of their kinetic energy on Sb, have a Grüneisen parameter of 1.52, and add 2.2 × 10⁻⁶/K to the mean coefficient. For the middle third (215 cm⁻¹, 57% on Nb) those are 1.65 and 2.3, and for the highest (279 cm⁻¹, 76% on Fe) 1.77 and 2.3. In our test, a finer set of wavevectors typically moved such a parameter by under 0.1, but by up to 0.4, and a frequency by up to 6%. No mode at these wavevectors has a negative Grüneisen parameter.", "Zero-point motion changes the static crystal's volume by +0.33%, and warming to 300 K by a further +0.39%, which makes 17.46 Å³ per atom. That takes the bulk modulus from the static crystal's 179.0 GPa to 174.1. The heat capacity at 300 K is 22.9 J/(K·mol of atoms) at constant volume, and 23.1 at constant pressure.", "The calculated modes' frequencies follow, in cm⁻¹ at the volume of 0 K, with each one's Grüneisen parameter under an even pressure in brackets. At q = (1/4, 1/4, 1/4), which stands for 25.0% of the zone: 2 × 84 (1.23), 130 (1.72), 2 × 203 (1.84), 211 (1.74), 2 × 260 (1.94), 340 (1.38). At q = (3/4, 1/4, 1/4), which stands for 75.0% of the zone: 118 (1.65), 125 (1.42), 136 (1.63), 210 (1.28), 218 (1.77), 227 (1.76), 249 (2.20), 264 (1.68), 314 (1.43). Here q is in the reciprocal axes of the conventional cell.", "In DFT the crystal is stable at the wavevectors that were calculated, near the volume that zero-point motion gives it, and hasn't been tested elsewhere. It is stable throughout the zone in the learned potentials PET-OMAD, PET-MAD and PET-OMat, on structures that the potentials relaxed and DFT didn't. Left out are defects, melting and other changes of phase, and any anharmonicity beyond the modes' shift with strain."], "on_the_method": {"caveats": ["The wavevectors were chosen by the learned potentials PET-OMAD and PET-MAD, which give 7.3 and 7.3 × 10⁻⁶/K for the mean coefficient, on structures that the potentials relaxed and DFT didn't. In our tests such a set typically missed a denser one's mean coefficient by 1%, and one time in ten by 4%.", "For the middle third (215 cm⁻¹, 57% on Nb) those are 1.65 and 2.3, and for the highest (279 cm⁻¹, 76% on Fe) 1.77 and 2.3. In our test, a finer set of wavevectors typically moved such a parameter by under 0.1, but by up to 0.4, and a frequency by up to 6%."]}}, "run_times": {"this_calculation": ["The learned potential PET-OMAD, relaxation, and quasi-harmonic phonons in supercells (3-atom unit cell): 39 s on 4 vCPUs (AMD EPYC).", "The learned potential PET-MAD, relaxation, and quasi-harmonic phonons in supercells (3-atom unit cell): 43 s on 4 vCPUs (AMD EPYC).", "The learned potential PET-OMat, relaxation, and quasi-harmonic phonons in supercells (3-atom unit cell): 41 s on 4 vCPUs (AMD EPYC).", "r²SCAN single point, 6 runs (3 atoms, 1,024 k-points): 6 to 7 s each on 4 vCPUs, summing to 38 s.", "r²SCAN single point, 18 runs (12 atoms): from 21 s (280 k-points) to 62 s (288 k-points) on 16 vCPUs, summing to 9.3 min.", "Together these used 2.6 vCPU-hours."]}}